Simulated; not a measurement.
{"formula": "FeGe(BO3)2", "space_group": "P-1", "property": "refractive index and optical absorption", "method": {"name": "r²SCAN+U by independent particles, moved to HSE06's gap, without excitons, local fields, phonons or spin–orbit coupling", "program": "dft", "known_error": "We have no test on magnets, and in our tests on 54 other crystals with direct gaps over 1.2 eV, it missed the refractive index measured below the gap by 3% on average."}, "notes": ["In a magnet one shift for all transitions is crude, and those within an ion's own shell, which colour many such crystals, are missing.", "The onsets share the error of HSE06's gap. In our tests on 44 magnetic insulators of 3d metals, HSE06 missed the measured gap, mostly an edge of absorption, by 0.7 eV on average, and was usually too wide.", "The remaining notes are on the crystal's structure and ground state.", "The crystal's structure is within 0.1 Å of space group R-3.", "In our tests on oxides, the gap in r²SCAN with a U missed measured ones by 0.5 eV on average, and was about as often too wide as too narrow.", "r²SCAN+U can choose the wrong magnetic order, or give one to a crystal that really has none.", "With a U, an order of the d orbitals can distort a crystal far more than it really does."], "structure": {"cell": {"a": 4.593, "b": 4.599, "c": 5.547, "alpha": 90.24, "beta": 114.19, "gamma": 119.76}, "sites": [["Fe", "1a", 0, 0, 0], ["Ge", "1g", 0, 0.5, 0.5], ["B", "2i", 0.48, 0.2399, 0.7214], ["O", "2i", 0.1995, 0.9318, 0.7286], ["O", "2i", 0.2049, 0.7321, 0.273], ["O", "2i", 0.4559, 0.526, 0.727]], "relaxed_in": "r²SCAN+U (U = 2.5 eV on Fe)", "starting_structure": "a calculated one from the Alexandria database"}, "values": {"refractive_index_at_long_wavelengths": 1.83, "electronic_permittivity": 3.36, "refractive_index_at_589_nm": 1.85, "refractive_index_at_589_nm_by_polarisation": {"nearly perpendicular to the ab plane": 1.8, "at 36° from b": 1.88, "at 6° from a": 1.89}, "birefringence_at_long_wavelengths": 0.087, "birefringence_at_589_nm": 0.091, "abbe_number": 52, "onset_of_direct_absorption_at_1_per_μm_eV": 4.92, "onset_above_band_gap_eV": 0.99, "onset_of_direct_absorption_at_10_per_μm_eV": 6.25, "direct_absorption_at_589_nm_per_μm": 0, "efficiency_of_an_ideal_solar_cell_0.5_μm_thick_by_direct_absorption_percent": 0.0}, "ground_state": {"method": "r²SCAN+U", "program": "dft", "energy_above_hull_meV_per_atom": 0, "magnetic_order": "antiferromagnetic"}, "notes_on_the_results": {"notes": ["Every transition is moved up by 0.63 eV, which makes the least direct gap 3.94 eV, as in HSE06. That is also its band gap, to within 0.02 eV.", "The transition across r²SCAN+U's least direct gap is forbidden or nearly so: its Kane energy 2|p|²/m is under 0.01 eV. The first transition at that point whose mean Kane energy is 1 eV or more lies 2.01 eV higher.", "Direct absorption that is under 1 per μm, but can still matter in a thick piece, begins at the least direct gap of 3.94 eV.", "Some polarisation reaches 1 per μm at 4.83 eV, and at 5.40 eV all of them do, a spread of 0.57 eV. The first polarisation lies at 20° from a and the last at 31° from b, 57° apart. In between, the strongest absorption falls back to 0.99 per μm, at 5.18 eV.", "Up to 11 eV, the mean ε₂, smoothed, has peaks of 1.6 at 6.9 eV and 3.6 at 9.8 eV.", "The remaining notes are on the crystal's structure and ground state.", "The crystal's relaxation began in space group R-3 with 10 atoms in the primitive cell, and didn't keep that symmetry."]}, "run_times": {"this_property": ["HSE06 single point with band energies (20 atoms, 36 k-points, bands at 6 k-points, spin-polarised): 50 s on 16 vCPUs (AMD EPYC).", "r²SCAN+U single point with independent-particle optics, 2 runs (20 atoms, 224 k-points, spin-polarised): 75 s (1 k-point for the optics, 38 empty bands) and 19 min (57 empty bands) on 16 vCPUs (AMD EPYC).", "Together these used 5.8 vCPU-hours."]}}